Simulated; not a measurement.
{"step": "Hf(Cp)* + H* → Hf* + CpH*", "abbreviations": {"CpH": "cyclopentadiene, C5H6", "Cp": "cyclopentadienyl, C5H5"}, "face": "HfSi(210)", "about": "Part of a network of reactions for the thermal atomic layer deposition of HfSi on itself. The slab was cut from the crystal at rev-vdW-DF2's lattice (a = 6.878, b = 3.778, c = 5.234 Å), and is 6.0 Å thick, with its lowest 42% of atoms held and Si outermost. In rev-vdW-DF2 it had the lowest surface energy of 39 endings of 9 low-index faces that aren't polar, each in its smallest cell, at chemical potentials midway between those of the film's equilibria with its two neighbouring solids. In rev-vdW-DF2's tests of this slab with Cl, CO and an adatom, a finer k-mesh than the energies' moved an energy of adsorption by up to 0.004 eV (0.2%), a wider cell (where the site was the same) by 0.009 eV (0.5%), and more held layers by 0.07 eV (4.1%), where the percentages are of those energies' mean size.", "method": "Plane-wave PAW DFT in our DFT code. rev-vdW-DF2 made the structures and vibrations, from starts that learned potentials proposed, and r²SCAN+rVV10, optB88-vdW and RPBE are single points on those structures. optB88-vdW is close kin to rev-vdW-DF2, so their agreement shows little, and RPBE has no dispersion, so it binds large fragments too weakly. A star marks what is adsorbed. Each fragment is alone in its cell on a clean face, where a film that grows is crowded and rough. Energies are electronic, with no zero-point energy unless they say so. The slab is Hf24Si24, with its lowest 20 atoms held, in a cell of 1.07 nm² by 25 Å, with a dipole correction. Its k-mesh is 2×2 shifted for structures and 3×3 for energies, which are extrapolated from a Gaussian smearing of 0.2 eV. Each energy had a search for lower electronic states. rev-vdW-DF2's also tested for a magnet, and the other methods have spin only where it found one. Wavenumbers are with the slab held still, so by the reduced mass the stretch of a bond to one of its atoms is too low, by up to about half where that atom is much the lighter. Reactants and products are each at their lowest found, and apart, from runs that aren't among those timed here. Atoms count as bonded within 1.22 times the sum of their covalent radii plus 0.1 Å, and hollows of different stacking aren't told apart.", "search": "The learned potential PET-MAD began 32 scans, and refined the lowest. DFT tried 1 of the lowest paths, and a lower one may exist. Moves between sites and conformers are taken to be faster than the step. One calculator jumped between all these structures, which is the likely cause of any warning on its trajectory's energy.", "known_errors": ["Against 15 barriers of small molecules on Ru, Rh, Ir and NiAl, derived from measurements (three are those of functionals that match molecular beams, one of them RPBE), the mean absolute error was 0.41 eV (46% of the mean size) in rev-vdW-DF2, 0.50 (55%) in r²SCAN+rVV10, 0.35 (39%) in optB88-vdW and 0.16 (18%) in RPBE. On average rev-vdW-DF2 put the 7 from the gas 0.56 eV (77%) too low, the 5 splittings on the surface 0.29 eV (31%) too low and the 3 recombinations 0.28 eV (22%) too high. In rev-vdW-DF2, 29 differences between them of over 0.2 eV (0.87 on average) were 58% off, and 86% had the right sign. So rev-vdW-DF2 missed our pass mark (0.2 eV and 25%, with differences under 50% off and 85% right in sign). RPBE met it. Trends between faces are barely tested. No measured case had a halogen, a precursor or a large ligand, or was on Mo or a silicide.", "In all 26 whole reactions that were checked against tabulated enthalpies (of metal halides, carbonyls and RuO₄), all four methods put the way from the gaseous precursor to the film too far uphill, by a mean 1.6 to 1.9 eV a molecule (47% to 57% of the mean size). Their spread doesn't show this error, and how it's shared among the steps is unknown.", "A random 162 steps were searched again on PET-MAD alone, about three times as hard and from another seed. In rev-vdW-DF2 its top was over 0.1 eV lower (about 14% of a typical barrier) in 24, and that much higher in 11. Only 10 of the lower ones were converged saddles that lead to the products, and those were at most 0.5 eV lower.", "As a test of the program alone, VASP made r²SCAN+rVV10 single points on the same structures for 1099 steps of smaller fragments without spin. Its barriers differed from our DFT code's by a mean 0.004 eV (0.6% of their mean size), and by at most 0.03."], "outcome": "On the lowest proposed path DFT couldn't converge this step's saddle, so the barrier is only an estimate, which may be too high or too low. The top is no stationary point: DFT relaxed it with its reacting coordinates held where PET-MAD's path was highest, and with springs on any other bond within the adsorbate that was about to part. ", "reaction_energy_eV": {"rev-vdW-DF2": 2.15, "r²SCAN+rVV10": 2.48, "optB88-vdW": 2.16, "RPBE": 2.45, "range": "0.33 eV, 14% of their mean size (0.33 eV without RPBE)", "signs": "agree"}, "in_rev-vdW-DF2": {"apart": {"Hf(Cp)*": "Hf to 4 Hf and 2 Si; C to 1 Hf", "H*": "H to 2 Hf", "Hf*": "Hf to 4 Hf and 2 Si", "CpH*": "C to 1 Hf (×2); C to 2 Hf; C to 1 Si"}, "at_the_top": {"bonds_to_the_slab_Å": {"Hf1–Si(s)": [2.51, 2.7], "Hf1–Hf(s)": [3.0, 3.15, 3.17, 3.74], "C4–Hf(s)": [2.55, 2.67], "H5–Hf(s)": [2.23], "C6–Hf(s)": [2.38]}, "own_bonds_Å": {"C2–C4": 1.49, "C4–C6": 1.48, "C6–C8": 1.54, "C2–C10": 1.35, "C8–C10": 1.5}, "bader_charge_e": -0.24, "bader_charges_e": {"Hf1": 0.5, "C2": -0.08, "C4": -0.37, "C6": -0.28, "C8": 0.04, "C10": -0.06}, "work_function_eV": {"clean": 4.4, "with_it": 3.56}, "d_band_centre_of_the_bonded_atoms_when_clean_eV": 1.42, "largest_move_of_a_slab_atom_Å": 0.46, "wavenumbers_cm-1": "27 56 75 83 122 146 165 186 230 342 504 677 704 726 776 863 888 894 940 946 1015 1072 1090 1107 1170 1202 1244 1318 1390 1552 2580 2910 2932 2966 3068 3090"}}, "run_times": ["a search for a fragment's poses with the learned potential PET-MAD (59 atoms): 413 s on 16 vCPUs (Intel Xeon).", "a search for a step's saddles with the learned potential PET-MAD (60 atoms): 1,343 s on 16 vCPUs (Intel Xeon).", "rev-vdW-DF2 search for a saddle and its ends in our DFT code, with the learned potential PET-MAD choosing the steps (60 atoms): 599 s on 16 vCPUs (Intel Xeon).", "rev-vdW-DF2 relaxation of a slab in our DFT code (48 atoms): 69 s on 16 vCPUs (Intel Xeon).", "rev-vdW-DF2 single point on a slab in our DFT code, with a search for lower electronic states, 3 runs (48 to 60 atoms): 46 to 334 s each on 16 vCPUs (AMD EPYC, Intel Xeon).", "r²SCAN+rVV10 single point on a slab in our DFT code, with a search for lower electronic states, 2 runs (48 to 60 atoms): 94 to 131 s each on 16 vCPUs (AMD EPYC).", "optB88-vdW single point on a slab in our DFT code, with a search for lower electronic states, 2 runs (48 to 60 atoms): 55 to 73 s each on 16 vCPUs (Intel Xeon).", "RPBE single point on a slab in our DFT code, with a search for lower electronic states, 2 runs (48 to 60 atoms): 33 to 44 s each on 16 vCPUs (AMD EPYC).", "rev-vdW-DF2 force constants of an adsorbate by finite differences in our DFT code, 2 runs (60 atoms): 468 to 947 s each on 16 vCPUs (AMD EPYC, Intel Xeon)."]}